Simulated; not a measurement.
{"formula": "K3YSb2Te6", "space_group": "C2/m", "property": "band gap", "method": {"name": "HSE06, without phonons or spin–orbit coupling, but for the values that name the coupling", "program": "dft", "known_error": "In our tests on 150 semiconductors to which it gave 1 to 4 eV, HSE06 missed the measured gap by 0.3 eV on average, and was up to about 1 eV too narrow in ionic ones."}, "notes": ["The change that spin–orbit coupling makes to the gap is from HSE06 made self-consistent with it.", "In our tests on 16 gaps under 4 eV, HSE06 with the coupling was 0.2 eV narrower than measured on average, and it can be 1 eV narrower in an ionic crystal.", "Coordinates of k are in the reciprocal axes of the conventional cell."], "values": {"band_gap_eV": 1.88, "gap_type": "indirect", "valence_top_at": "zone-boundary point k = (0, 1, 0)", "conduction_bottom_at": "zone-boundary point k = (0, 0, 0.5)", "least_direct_gap_eV": 2.05, "least_direct_gap_at": "zone-boundary point k = (0, 0, 0.5)", "band_gap_with_spin_orbit_eV": 1.72, "least_direct_gap_with_spin_orbit_eV": 1.91}, "structure": {"cell": {"a": 7.745, "b": 13.414, "c": 8.512, "beta": 107.65}, "sites": [["K", "2a", 0, 0, 0], ["K", "4g", 0, 0.3326, 0], ["Y", "2d", 0, 0.5, 0.5], ["Sb", "4h", 0, 0.1667, 0.5], ["Te", "4i", 0.2354, 0, 0.7096], ["Te", "8j", 0.237, 0.3327, 0.7091]], "relaxed_in": "r²SCAN+rVV10", "starting_structure": "a calculated one from the Alexandria database"}, "ground_state": {"method": "r²SCAN+rVV10", "program": "dft", "energy_above_hull_meV_per_atom": 2, "band_gap_eV": 1.65, "band_gap_with_spin_orbit_eV": 1.5, "magnetic_order": "none"}, "run_times": {"this_property": ["HSE06 single point with band energies, 2 runs (12 atoms): 15 s (12 k-points, bands at 1 k-point) and 55 s (3×3×3 k-mesh, bands at 7 k-points) on 16 vCPUs (Intel Xeon).", "HSE06+SOC single point with band energies (12 atoms, 12 k-points, bands at 1 k-point): 2.2 min on 32 vCPUs (Intel Xeon).", "Together these used 90 vCPU-minutes."]}}